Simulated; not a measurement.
{"formula": "Rb3PrTb2Se6", "space_group": "C2/m", "property": "effective masses", "method": {"name": "r²SCAN+rVV10 without spin–orbit coupling or phonons, as the bare bands' conductivity masses, averaged over each edge's carriers at 300 K", "program": "Our DFT code and BoltzTraP2 26.3.1", "known_error": "We have no test with 4f electrons in the core, and in our tests against HSE06 with spin–orbit coupling, r²SCAN's mean masses were 8% off for the electrons of 12 semiconductors and 13% off for the holes of nine, which were mostly too light."}, "notes": ["A carrier's mass is the harmonic mean over directions.", "The distance to the next band is the least at one k-point, among the states within 0.1 eV of the edge.", "Real 4f levels, which are left out, can lie within the gap, and then take the place of a band edge.", "Coordinates of k are in the reciprocal axes of the conventional cell.", "The remaining notes are on the crystal's structure and ground state.", "Pr and Tb are calculated as trivalent, with their 4f electrons held in the core, so those moments and levels are left out. Their PAW files are pslibrary's, regenerated with an added f projector that was set by agreement with VASP.", "The gap in r²SCAN+rVV10 is usually too narrow, but the 4f levels that are left out, above all Pr's and Tb's, can really lie inside a wide gap, and make the real one narrower still."], "structure": {"cell": {"a": 7.382, "b": 12.788, "c": 8.28, "beta": 107.3}, "sites": [["Rb", "2a", 0, 0, 0], ["Rb", "4g", 0, 0.3355, 0], ["Pr", "2d", 0, 0.5, 0.5], ["Tb", "4h", 0, 0.1669, 0.5], ["Se", "4i", 0.2241, 0, 0.6998], ["Se", "8j", 0.2382, 0.3287, 0.7007]], "relaxed_in": "r²SCAN+rVV10", "starting_structure": "a calculated one from the Alexandria database"}, "values": {"electron_mass_mₑ": 0.53, "electron_masses_by_direction_mₑ": {"along b": 0.47, "along a": 0.47, "normal to the ab plane": 0.7}, "electron_density_of_states_mass_mₑ": 1.3, "effective_density_of_conduction_states_at_300_K_per_cm3": 3.8e+19, "conduction_bottom_at": "zone-boundary point k = (0, 1, 0)", "distance_to_the_next_conduction_band_eV": 0.31, "hole_mass_mₑ": 0.75, "hole_masses_by_direction_mₑ": {"along a": 0.54, "along b": 0.54, "normal to the ab plane": 3.3}, "hole_density_of_states_mass_mₑ": 1.4, "effective_density_of_valence_states_at_300_K_per_cm3": 4.2e+19, "valence_top_at": "Γ", "distance_to_the_next_valence_band_eV": 0.0}, "ground_state": {"method": "r²SCAN+rVV10", "program": "our DFT code", "energy_above_hull_meV_per_atom": 3, "magnetic_order_without_4f_moments": "none"}, "notes_on_the_results": {"notes": ["Two bands meet at the valence top, to within 5 meV."]}, "run_times": {"this_property": ["Our DFT code, r²SCAN+rVV10 single point with band energies, 6 runs (12 atoms, 3×3×3 k-mesh): from 18 s (bands at 55 k-points) to 30 s (bands at 320 k-points) on 16 vCPUs (Intel Xeon), summing to 2.6 min.", "BoltzTraP2, band interpolation and Boltzmann transport (12 atoms, 6 bands, 697 irreducible k-points): 45 s on 4 vCPUs (AMD EPYC).", "Together these used 45 vCPU-minutes."]}}